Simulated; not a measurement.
{"formula": "NaMgSbCl6", "space_group": "P-31c", "property": "relaxed structure and formation energy", "method": {"name": "r²SCAN+rVV10", "program": "dft"}, "notes": ["A learned potential took the relaxation's first steps, and DFT finished it. No distortion of lower symmetry was looked for, except any that an order of spins or orbitals brings, so the crystal may be unstable against one.", "The values with spin–orbit coupling rest on a further run, with no atom moved. All the others leave it out.", "The hull is built from a list of measured and predicted phases of these elements, in the same method. Most of those were relaxed by a learned potential and then loosely by DFT, which in a few left the potential's cell as it was.", "The formation energy is relative to bcc Na, hcp Mg, rhombohedral Sb and Cl₂ molecules.", "Our list of phases has no other structure of this formula, so none was compared.", "The gap of a halide in r²SCAN+rVV10 is typically 25 to 35% too narrow, by our tests.", "With spin–orbit coupling a gap in r²SCAN+rVV10 is usually too narrow, so it needn't be nearer the real one than the gap without."], "values": {"formation_energy_eV_per_atom": -1.682, "energy_above_hull_meV_per_atom": 27, "cohesive_energy_eV_per_atom": 3.2, "band_gap_eV": 3.67, "gap_is_direct": false, "least_direct_gap_eV": 3.79, "density_g_per_cm3": 2.8, "volume_Å3_per_atom": 25.15, "magnetic_order": "none", "formation_energy_with_spin_orbit_eV_per_atom": -1.677, "band_gap_with_spin_orbit_eV": 3.54, "least_direct_gap_with_spin_orbit_eV": 3.66, "dimensions_of_bonding": 3, "is_polar": false, "nearest_neighbours_Å": {"Mg–Cl": 2.5, "Sb–Cl": 2.66, "Na–Cl": 2.8}, "neighbours": {"Na": "6 Cl at 2.80 Å [NaCl₆ octahedron]", "Mg": "6 Cl at 2.50 Å [MgCl₆ octahedron]", "Sb": "6 Cl at 2.66 Å [SbCl₆ octahedron, angles 82 to 93°]", "Cl": "1 Mg at 2.50 Å, 1 Sb at 2.66 Å and 1 Na at 2.80 Å"}, "shortest_distances_of_other_pairs_Å": {"Mg–Sb": 3.81}, "lowest_mixture_of_other_formulas": [{"formula": "SbCl3", "space_group": "Pnma", "share_of_atoms": 0.444, "formation_energy_eV_per_atom": -1.099, "structure_is_from": "the Materials Project"}, {"formula": "MgCl2", "space_group": "R-3m", "share_of_atoms": 0.278, "formation_energy_eV_per_atom": -2.229, "structure_is_from": "the Materials Project"}, {"formula": "Na6MgCl8", "space_group": "Fm-3m", "share_of_atoms": 0.278, "formation_energy_eV_per_atom": -2.165, "structure_is_from": "the Materials Project"}], "energy_above_that_mixture_meV_per_atom": 27}, "structure": {"cell": {"a": 6.594, "c": 12.022}, "sites": [["Na", "2b", 0, 0, 0], ["Mg", "2c", "1/3", "2/3", 0.25], ["Sb", "2d", "2/3", "1/3", 0.25], ["Cl", "12i", 0.0187, 0.3621, 0.1296]], "relaxed_in": "r²SCAN+rVV10", "before_relaxation": {"source": "a calculated one from the Alexandria database", "space_group": "P-31c", "cell": {"a": 6.701, "c": 12.579}, "sites": [["Na", "2b", 0, 0, 0], ["Mg", "2c", "1/3", "2/3", 0.25], ["Sb", "2d", "2/3", "1/3", 0.25], ["Cl", "12i", 0.0172, 0.3654, 0.1339]]}}, "notes_on_the_results": {"notes": ["Through its 6 Cl, Na shares corners with 6 Mg and 6 Sb. Through its 6 Cl, Mg shares edges with 3 Sb, and corners with 6 Na. Through its 6 Cl, Sb shares edges with 3 Mg, and corners with 6 Na.", "No moments survive from a start with parallel spins.", "The band gap is indirect, from a point near k = (0.31, 0.02, 0.04) to Γ. The least direct gap lies at Γ. Here k is in the reciprocal axes of the conventional cell."], "on_the_method": {"known_error": "On compounds with a large volume per atom in our tests, it missed measured formation enthalpies by 0.06 eV per atom and volumes by 1.7% on average. Its competing phases and elements may have used any of our builds. Put on one zero, their energies agreed within 0.13 meV per atom in nine of ten, but about one magnetic run in fifty ended in another state."}}, "run_times": {"relaxation_and_ground_state": ["The learned potential PET-MAD, first guess at the structure, which DFT may not use (18 atoms): 14 s on 4 vCPUs (AMD EPYC).", "r²SCAN+rVV10 single point, 2 runs (18 atoms): 14 s (18 k-points) and 33 s (32 k-points, spin-polarised) on 4 vCPUs (Intel Xeon).", "r²SCAN+rVV10 single point (18 atoms, 108 k-points): 12 s on 16 vCPUs (Intel Xeon).", "r²SCAN+rVV10 relaxation (18 atoms, 32 k-points, 6 steps): 17 s on 16 vCPUs (Intel Xeon).", "r²SCAN+rVV10 single point with band energies, 3 runs (18 atoms, 32 k-points): from 8 s (bands at 18 k-points) to 10 s (bands at 15 k-points) on 16 vCPUs (Intel Xeon), summing to 28 s.", "r²SCAN+rVV10+SOC single point with band energies, 2 runs (18 atoms, 18 k-points): 18 s (bands at 10 k-points) and 65 s (with a search for the band edges over many further k-points) on 16 vCPUs (Intel Xeon).", "Together these used 41 vCPU-minutes."]}}